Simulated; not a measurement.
{"molecule": "Cr(CO)4(CNMe)", "what": "The cross section and rate for the ionisation of tetracarbonyl(methyl isocyanide)chromium by electrons, with its polarisability, in the gas", "formula": "C6H3CrNO4", "ligands": {"CO": "carbonyl", "CNMe": "methyl isocyanide"}, "about": "Each species is calculated as one molecule in vacuum, in its lowest form found. Molecules are chosen to fill series, and some have never been made.", "series": ["The ions of M(CO)4(CNMe), in the gas", "The ions of Cr(CO)4L (L neutral), in the gas"], "method": {"structure": "The lowest form found of the neutral, a singlet, from starts that the learned potential OrbMol-v2 proposed. It was relaxed in ωB97X-D3(BJ), in PySCF.", "cross_section": "The binary-encounter-Bethe (BEB) model of Kim and Rudd (Phys. Rev. A 50, 3954), a formula with no fitted constant, on the binding and kinetic energies of Hartree–Fock orbitals from PySCF 2.15.1. Those are in def2-TZVP. The level with the largest share (99%) of the orbital that ωB97X-D3(BJ)'s ion lacks is moved to ωB97M-V's vertical ionisation energy, as is any that lies above that, and the others keep Hartree–Fock's energies, which are often too deep. The rates depend strongly on those levels, so they're rougher than the peak. It's the total over all the ions that a collision gives, but leaves out excitation followed by autoionisation. Orbitals of like energies are listed together. Atoms beyond Ne have that basis uncontracted, and SBKJC core potentials, after Huo and Kim (Chem. Phys. Lett. 319, 576). Ionisation from those cores is left out.", "on_G₀W₀'s_levels": "The same sum, on ωB97X-D3(BJ)'s orbitals in that basis, with their binding energies from PySCF's G₀W₀ (density-fitted, by analytic continuation), and with no level moved. Each estimates a band of the photoelectron spectrum, without spin–orbit coupling, though beyond about 20 eV a real band often breaks up into satellites. Levels that DFT puts deeper than 40 eV only keep DFT's energies, and are marked so. A level's make-up is Löwdin's, in the free atoms' orbitals.", "dipole_and_polarisability": "ωB97M-V without its VV10 term, in PySCF, with all electrons in x2c-TZVPPall and diffuse functions. The polarisability is the electronic part alone, from the dipole in small static fields."}, "checks_against_measurements": ["On 1 measured peak cross section of a transition metal's compound, BEB on Hartree–Fock's levels is off by 0.30 Å² (2.0%), but that is too few to judge. BEB on G₀W₀'s levels is off by 9.7%.", "The rates, and the cross sections away from the peak, aren't checked.", "On 23 measured first photoelectron bands of transition metals' compounds (mostly closed shells), G₀W₀ is off by a mean of 0.25 eV (2.6%) and at most 0.7 eV, which passes the limit of 5% that was set beforehand. Their deeper levels aren't checked.", "On 16 measured polarisabilities (of hydrides, halides, three metallocenes and OsO4), ωB97M-V is off by a mean of 0.31 Å³ (3.6%), which passes the limit of 6% that was set beforehand, as do its trends. It had no case like this one, so this counts as unchecked."], "doubts": ["Some of these results are doubtful; see the notes after them."], "vertical_ionisation_energy_eV": {"ωB97M-V": 7.04, "PBE0-D3(BJ)": 7.31, "r²SCAN-D4": 7.54, "B2GP-PLYP-D3(BJ)": 8.15}, "Hartree–Fock_orbitals_[binding_eV,kinetic_eV,electrons]": [[8.1, 85.2, 2], [8.8, 98.8, 4, "moved to the ionisation energy"], [13.9, 39.5, 4], [15.4, 52.5, 4], [15.7, 53.7, 4], [16.3, 53.9, 4], [16.8, 51.7, 6], [17.2, 50.0, 6], [18.1, 29.2, 4], [18.6, 51.2, 2], [20.8, 50.0, 2], [20.9, 64.0, 2], [21.2, 70.0, 4], [22.1, 56.7, 2], [28.6, 43.8, 2], [35.5, 58.5, 2], [40.2, 77.2, 8], [60.3, 83.1, 6], [95.3, 45.8, 2], [308.6, 436.2, 12], [425.3, 601.7, 2], [561.2, 794.4, 8]], "BEB_cross_section_Å²": {"8 eV": 0.244, "10 eV": 0.974, "12 eV": 1.65, "15 eV": 2.6, "20 eV": 5.62, "30 eV": 11.9, "50 eV": 18.0, "70 eV": 20.1, "100 eV": 20.6, "200 eV": 17.7, "500 eV": 11.1, "1000 eV": 6.88}, "its_peak": {"eV": 92, "Å²": 20.6}, "BEB_rate_coefficient_for_Maxwellian_electrons_m³_per_s": {"kT = 2 eV": {"value": 1e-15, "with_the_methods'_highest_and_lowest_ionisation_energies": [5.9e-16, 1e-15]}, "kT = 3 eV": {"value": 5.1e-15, "with_the_methods'_highest_and_lowest_ionisation_energies": [3.6e-15, 5.1e-15]}, "kT = 5 eV": {"value": 2.5e-14, "with_the_methods'_highest_and_lowest_ionisation_energies": [2.1e-14, 2.5e-14]}, "kT = 10 eV": {"value": 1.2e-13, "with_the_methods'_highest_and_lowest_ionisation_energies": [1.1e-13, 1.2e-13]}}, "on_G₀W₀'s_levels": {"G₀W₀_levels_[binding_eV,kinetic_eV,electrons,make-up]": [[7.1, 98.9, 2, "69% Cr 3d"], [7.3, 94.2, 4, "66% Cr 3d"], [12.9, 44.2, 2, "34% N 2p, 34% C 2p"], [13.1, 42.0, 2, "38% C 2p, 37% N 2p"], [13.1, 52.4, 2, "35% C 2s, 33% C 2p"], [13.5, 58.2, 2, "26% C 2p, 25% C 2s"], [13.6, 51.1, 2, "33% O 2p, 31% C 2p"], [13.7, 60.5, 2, "32% Cr 3d, 28% C 2s"], [14.6, 54.6, 4, "67% O 2p, 29% C 2p"], [14.9, 52.9, 4, "62% O 2p, 32% C 2p"], [15.3, 51.4, 8, "60% O 2p, 34% C 2p"], [15.9, 55.0, 2, "43% O 2p, 24% C 2p"], [16.9, 30.2, 4, "50% C 2p, 23% N 2p"], [17.9, 70.4, 4, "55% O 2p, 20% O 2s"], [18.3, 69.8, 2, "55% O 2p, 20% O 2s"], [18.9, 47.9, 2, "29% C 2p"], [18.9, 51.1, 2, "28% C 2s, 22% C 2p"], [25.4, 45.7, 2, "40% C 2s, 37% N 2p"], [30.3, 59.1, 2, "50% N 2s, 25% C 2s"], [33.5, 78.2, 4, "58% O 2s"], [34.1, 78.5, 4, "58% O 2s"], [52.2, 82.8, 6, "98% Cr 3p", "DFT's"], [82.2, 45.5, 2, "94% Cr 3s", "DFT's"], [282.2, 435.4, 12, "99% C 1s", "DFT's"], [394.0, 601.1, 2, "99% N 1s", "DFT's"], [524.5, 793.7, 8, "100% O 1s", "DFT's"]], "BEB_cross_section_Å²": {"8 eV": 0.294, "10 eV": 1.06, "12 eV": 1.76, "15 eV": 3.16, "20 eV": 7.61, "30 eV": 14.8, "50 eV": 21.5, "70 eV": 23.6, "100 eV": 23.9, "200 eV": 20.2, "500 eV": 12.5, "1000 eV": 7.75}, "its_peak": {"eV": 88, "Å²": 24.0}, "BEB_rate_coefficient_for_Maxwellian_electrons_m³_per_s": {"kT = 2 eV": 1.1e-15, "kT = 3 eV": 6.1e-15, "kT = 5 eV": 3.2e-14, "kT = 10 eV": 1.5e-13}, "agreement": "Its first level, at 7.08 eV, is 1% above ωB97M-V's vertical ionisation energy. Its peak is 16% above that on Hartree–Fock's levels, and its rate at kT = 3 eV is 19% above theirs."}, "in_ωB97M-V": {"dipole_moment_D": 7.02, "mean_polarisability_Å³": 20.4}, "atoms_in_ωB97X-D3(BJ)_Å": "Cr 0.000 0.000 0.000; C -0.924 -1.085 -1.265; O -1.478 -1.676 -2.074; C -1.631 0.813 0.477; O -2.619 1.338 0.735; C 0.914 1.146 1.217; O 1.461 1.890 1.895; C 0.280 1.240 -1.323; O 0.469 2.012 -2.158; C 1.698 -0.967 -0.392; N 2.695 -1.503 -0.654; C 3.919 -2.130 -1.010; H 4.492 -2.367 -0.102; H 4.508 -1.450 -1.642; H 3.716 -3.057 -1.565", "notes_on_the_results": {"doubts": ["The double hybrid lies 0.61 eV outside the other functionals' range for the vertical ionisation energy. Either side may be wrong, as where one determinant describes a species badly."]}, "run_times": ["ωB97X-D3(BJ) relaxations of a neutral species, with its vibrations, and its single points in four functionals and with spin–orbit coupling, and its ions at that structure, its Hartree–Fock orbitals and its dipole in small fields, in PySCF (15 atoms): 1,180 s on 16 vCPUs (AMD EPYC).", "ωB97X-D3(BJ) single points of a neutral and its cation, with the neutral's Hartree–Fock orbitals and G0W0 levels, in PySCF (15 atoms): 211 s on 16 vCPUs (Intel Xeon)."]}